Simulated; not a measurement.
{"formula": "Ba2Au3Zn2", "space_group": "Cmcm", "property": "Mössbauer parameters", "of": {"nucleus": "197Au"}, "method": {"name": "r²SCAN", "program": "dft", "known_error": "Those of linear gold(I) were 11 to 38% too small, and those of square-planar gold(III) up to 1.9 mm/s off, most of all where the measured one is near zero."}, "notes": ["Spin–orbit coupling is left out, which can move the gradients at and beside Au. In our tests it moved some heavy elements' by next to nothing, and Bi's in Bi₂Se₃ by over half.", "Where the asymmetry is near 1, the signs and Vzz's axis say little.", "The line was fitted to shifts from −1.47 to +2.45 mm/s, so one outside that range may be further off."], "structure": {"cell": {"a": 4.484, "b": 20.432, "c": 7.831}, "sites": [["Ba", "4c", 0, 0.054, 0.25], ["Ba", "4c", 0, 0.836, 0.25], ["Au", "4c", 0, 0.2164, 0.25], ["Au", "8f", 0, 0.4345, 0.0618], ["Zn", "8f", 0, 0.3149, 0.5761]], "relaxed_in": "r²SCAN", "starting_structure": "a calculated one from the Alexandria database"}, "values": {"sites": {"Au1": {"isomer_shift_mm_per_s": null, "quadrupole_splitting_mm_per_s": 2.88, "Vzz_1e21_V_per_m2": 27.1, "asymmetry": 0.1, "Vzz_axis": "along b"}, "Au2": {"isomer_shift_mm_per_s": null, "quadrupole_splitting_mm_per_s": 3.5, "Vzz_1e21_V_per_m2": 29.5, "asymmetry": 0.87, "Vzz_axis": "along a"}}}, "ground_state": {"method": "r²SCAN", "program": "dft", "energy_above_hull_meV_per_atom": 25, "magnetic_order": "none"}, "notes_on_the_results": {"notes": ["The parameters are for atoms at rest. Velocities are for the γ ray of 77.3 keV. The splitting has the sign of eQVzz, for the ground level's tabulated quadrupole moment Q of +547 mb (Stone, IAEA, INDC(NDS)-0833, 2021). A site's number counts its element's sites in the structure's order.", "At Au1 the isomer shift comes out as +5.29 mm/s.", "At Au2 the isomer shift comes out as +6.21 mm/s.", "By Löwdin's projections in the DFT code, Au1's d orbitals hold 9.75 electrons, and dxy + dx²−y² − (dxz + dyz)/2 − dz² is 0.00, with z along the axis of Vzz; Au2's d orbitals hold 9.73 electrons, and dxy + dx²−y² − (dxz + dyz)/2 − dz² is 0.00, with z along the axis of Vzz. These counts move charge from anions to cations, so they compare only between sites with like neighbours, and to about 0.03 electron. A positive imbalance makes Vzz more positive, but uneven p orbitals, which aren't counted, often outweigh it.", "The isomer shift is against a source in Pt, from the density at the nucleus by a straight line that is fitted to the measured shifts of 12 sites. It misses those by nearly a fifth of their range, so the shift isn't given as a value."]}, "run_times": {"this_property": ["r²SCAN single point with electric field gradients (14 atoms, 600 k-points): 3.4 min on 4 vCPUs (Intel Xeon).", "r²SCAN single point with electric field gradients on a coarser k-mesh as a check (14 atoms, 288 k-points): 47 s on 4 vCPUs (Intel Xeon).", "r²SCAN single point (14 atoms, 288 k-points): 34 s on 16 vCPUs (Intel Xeon).", "Together these used 26 vCPU-minutes."]}}